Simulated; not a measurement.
{"material": "amorphous Ta₀.₇Al₀.₃O₂.₂ on Si", "family": "amorphous insulators on silicon, germanium and other cubic channels", "design": {"channel": "Si", "host": "Ta", "guest": "Al", "share": 0.3, "nitrogen": 0}, "what": "band alignment of amorphous Ta₀.₇Al₀.₃O₂.₂ and Si(001), as the mean of 10 stacks", "method": "A stack is periodic, with two abrupt interfaces on Si(001), and has no native oxide, interlayer, hydrogen or fixed charge. The insulator has just enough extra anions to take the electrons of the faces' cut bonds. The insulator was melted and quenched between the faces by the learned potential PET-MAD, with every mass set to 25 u, under restraints that keep the channel whole, its back bonds free of anions, the anions apart and the film unpolarised. Then r²SCAN relaxed it for up to about eight steps at one k-point, with the channel's inner planes held, and lined up the two sides by the potentials at their atoms. The insulator's edges are medians over 6 cells of the glass alone, which PET-MAD quenched and r²SCAN relaxed. They are from PBE0 with 1/ε∞ of exact exchange, in one snapshot of PET-MAD's zero-point and 300 K vibrations. The channel's edges are HSE06's at r²SCAN's lattice, with the valence edge raised as spin–orbit coupling raises r²SCAN's. The code is our DFT code, but for the channel's lattice and spin–orbit shift and the glass's ε∞, which are VASP's. The optical permittivity is from r²SCAN in VASP.", "check_against_measurements": {"summary": "This method failed its check, against internal photoemission from one group on 12 channels and photoemission from seven groups on silicon. Between channels, a change in the insulator's conduction edge over the channel's valence edge was 0.68 eV off (root mean square), where 0.5 was allowed and predicting no change gives 0.70. A change of insulator was 0.69 eV off for electrons, against 0.64, and 0.87 for holes, against 0.92. Without silica, both were about twice as far off as predicting no change. Against internal photoemission, the conduction edges of insulators other than silica lay 0.5 eV too low on silicon, on average, and 0.5 eV too high on germanium. Barriers for holes were 0.7 eV too high on average, and Al₂O₃'s and HfO₂'s on silicon 0.9 to 2.3 eV too high. Nine of the alloy channels weren't compared, SiGe among them. The channel's gap, which the barrier for electrons subtracts, is unchecked, as are the density, the permittivity and the bonds.", "properties": {}}, "caveats": ["The potential feels no long-range field, and it sets where the ions near the interface end up, and so the interface's dipole. Melting eight pairs again in r²SCAN moved their mean barriers by up to 0.7 eV, and the standard errors leave that out.", "A stack has a gap if r²SCAN gives it over 0.3 eV at its one k-point. The others are averaged in, and the mean is unsound if they are the majority.", "By our own rule, a cell is partly crystallised if its cations' strongest Bragg peak is over half a perfect crystal's. Glassy ones have 0.15 to 0.4 of it, and some lie between.", "The hybrid's gaps of these glasses can miss those of real films by about 2 eV either way. Silica's is 9.9 eV against a measured 8.9 (Afanas'ev and Stesmans, 2000)."], "against_photoemission": "This very pair wasn't compared. In the check's Ta₂O₅ on Si, the barrier for holes is 0.53 eV above one group's measured value. This design may miss by another amount.", "percent_of_stacks_with_a_gap": 70.0, "channel_gap_ev": 1.117, "values": {"electron_barrier_ev": 0.531, "hole_barrier_ev": 4.439, "insulator_gap_ev": 6.087, "density_g_cm3": 5.95, "optical_permittivity": 3.362}, "standard_errors_of_sampling": {"electron_barrier_ev": 0.134, "hole_barrier_ev": 0.121, "insulator_gap_ev": 0.074, "density_g_cm3": 0.079, "optical_permittivity": 0.054}, "standard_deviation_between_stacks_ev": 0.368, "with_the_glass_edges_from": {"r2scan": {"electron_barrier_ev": -0.287, "hole_barrier_ev": 3.182}, "hse06": {"electron_barrier_ev": 0.079, "hole_barrier_ev": 3.917}, "dielectric_dependent_pbe0_at_rest": {"electron_barrier_ev": 0.594, "hole_barrier_ev": 4.59}}, "partly_crystallised_but_counted_with_the_rest": {"stacks": "0 of 10", "cells_of_the_glass": "0 of 6"}, "definitions": "The barrier for holes is the channel's valence edge less the insulator's, and that for electrons is the insulator's conduction edge less the channel's. By our own rule, the glass's valence edge passes over one filled level for every 20 anions, which in oxides usually puts it 0.2 to 0.7 eV under the highest, and with nitrogen can put it further. Its conduction edge passes over up to as many empty levels that are spread over fewer than ten atoms.", "run_times": ["r²SCAN and HSE06 on the channel's crystal in our DFT code (8 atoms): 26 s on 16 vCPUs (Intel Xeon).", "melt, quench and vibrations of the glass with PET-MAD, 6 runs (96 atoms): 1,826 to 2,094 s each on 4 vCPUs (AMD EPYC).", "r²SCAN relaxation of the glass in our DFT code, 6 runs (96 atoms): 164 to 780 s each on 16 vCPUs (AMD EPYC).", "levels of the glass in our DFT code, once with HSE06 and twice with dielectric-dependent PBE0, 6 runs (96 atoms): 174 to 640 s each on 16 vCPUs (AMD EPYC, Intel Xeon).", "melt and quench of the insulator on the channel with PET-MAD, 10 runs (219 atoms): 446 to 1,293 s each on 16 vCPUs (AMD EPYC, Intel Xeon).", "r²SCAN relaxation of the stack in our DFT code, 10 runs (219 atoms): 100 to 221 s each on 16 vCPUs (AMD EPYC, Intel Xeon)."]}